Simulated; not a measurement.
{"subject": "Diffusion of one W adatom on Ru(0001) with Ag in a quarter of its top layer", "series": ["Adatoms on Ru(0001) with Ag in a quarter of its top layer, in which the adatom changes", "W adatoms on Ru(0001), with a solute in a quarter of its top layer, in which the solute changes"], "substrate": "The cell has Ag₄Ru₆₀ and one adatom, in 10.76 × 10.76 Å at 60°, and is 21.9 Å high. It was cut from the hcp crystal (a = 2.691 Å in PBEsol, and r²SCAN+rVV10's c/a of 1.577), with close-packed rows along x, and its lowest 32 atoms are held. The added element's arrangement is a chosen model, p(2×2), and wasn't compared with others, such as mixed, clustered or misfitted ones. The clean slab was relaxed in each semilocal method, also from one random shake, which found nothing lower by over 0.02 eV. No other reconstruction was tried, whatever the real face does.", "method": {"PBEsol": "Plane-wave PAW in the DFT code, with a cutoff of 420 eV (the middle of a smooth one), 3 × 3 k-points centred on Γ, Gaussian smearing of 0.15 eV extrapolated to zero, and a dipole correction. Sites and saddles were run without spin, unless a test of each found a lower magnetic state. Each site and saddle is converged to 0.03 eV/Å on DFT's own forces, and each saddle's DFT curvature along its path is negative or nearly zero, unless a doubt says otherwise. Forces had an SCF tolerance of 1e-6 eV an atom, which is looser than the default. Each energy had the default, and the program's search for lower electronic states. In a magnetic slab that search keeps the order of the slab's moments.", "r²SCAN+rVV10": "Converged in the same way at its own lattice constant (+0.2%), with a cutoff of 450 eV. Its points began at PBEsol's, and it had no search of its own for other sites or paths.", "RPBE": "Converged in the same way at its own lattice constant (+1.6%), with a cutoff of 420 eV. Its points began at PBEsol's, and it had no search of its own for other sites or paths.", "search": "The learned potential PET-MAD-S v1.6.0 and then PET-OMAD-S v1.0.0, corrected to this case's 25 PBEsol points, proposed the structures. From 9 unlike places it found 2 sites and traced 1 path between sites, and 1 exchange with one surface atom, of which DFT followed the lowest if it came within about 0.6 eV of the hops. Every energy here is DFT's, but which sites a saddle joins, and the stability of each point in other directions, rest on that corrected potential.", "left_out": "The energies have no zero-point or thermal part, and no spin–orbit coupling. The cell is neutral, and the surface has no defects but those named."}, "known_errors": ["No measurement on a strained, capped, alloyed or partly covered metal was compared. Against 87 measured barriers on flat faces, mostly of metals, r²SCAN+rVV10's median error is 26% (0.08 eV), more often too high than too low, which misses our mark of 20%. Between cases that share an adatom or a substrate and differ by over 0.1 eV, it has the right order in 169 of 186 pairs, with a mean error of 47% of the mean difference. The measurements have errors too, and those of different laboratories sometimes differ severalfold. On the 67 that all three have, the median errors are 25% in r²SCAN+rVV10, 26% in PBEsol and 19% in RPBE.", "Against 26 measured adsorption energies of metal atoms, nearly all on metals, r²SCAN+rVV10's median error is 26% (0.53 eV; always guessing the measured median gives 15%), and it binds too strongly in 21. That misses our mark of 10%.", "A harder search from other starts, begun on another potential, was made for 24 random cases of this sort. It changed none of 31 barriers by over 0.03 eV, and 2 more had a value in only one of the searches. Rearranged structures are only met by chance, and it met one over 0.1 eV below the usual search's lowest in 1 of those cases. In one its lowest site was 1.6 eV (20%) higher.", "In 15 random cases on flat metals, two more layers with a finer k-mesh and more vacuum changed barriers by a mean of 0.01 eV (2% of their mean size) and at most 0.03 eV, and adsorption energies by a mean of 0.04 eV (1% or less of their mean size) and at most 0.14 eV. In 1 case the larger cell gave no barrier. In one more the two cells' lowest sites were unlike structures, 2.8 eV apart.", "In 11 random cases on flat metals, a wider cell changed barriers by a mean of 0.01 eV (3% of their mean size) and at most 0.07 eV, and adsorption energies by a mean of 0.04 eV (1% of their mean size) and at most 0.11 eV. In one more the two cells' lowest sites were unlike structures, 1.1 eV apart."], "meanings": "An adsorption energy is from the clean slab and the free atom, and is negative where the atom binds. A barrier for hopping is the highest saddle on the lowest route that was found from the adatom's lowest site to a copy of it, less that site's energy. A structure counts as rearranged, and not as a site, if an atom of the slab has left its place, or if the adatom lies over 2 Å below where it would touch the slab from above (by covalent radii). In an exchange the adatom takes a surface atom's place, and that atom becomes the adatom. Its barrier also counts from the lowest site.", "doubts": ["Some of these results are doubtful; see the notes after them."], "energies_eV": {"barrier for hopping, in the easiest direction": {"PBEsol": 2.455, "r²SCAN+rVV10": 2.519, "RPBE": 2.257}, "barrier for exchange with a surface atom": {"PBEsol": 2.431, "r²SCAN+rVV10": 2.299, "RPBE": 1.943}, "adsorption energy": {"PBEsol": -7.989, "r²SCAN+rVV10": -7.152, "RPBE": -6.651}, "energy after an exchange, from the adatom's lowest site": {"PBEsol": -1.789}}, "agreement_between_methods": ["The barrier for hopping spans 0.262 eV among these 3 methods, or 11% of their mean size.", "The adsorption energy spans 1.338 eV among these 3 methods, or 18% of their mean size.", "Of the easiest hop and exchange, exchange is lower in PBEsol, r²SCAN+rVV10 and RPBE.", "They agree on the sign of each energy that more than one of them gives."], "rates_per_second": {"about": "At 25, 100, 250 and 400 °C, for crossing one copy of that saddle from the site that its barrier counts from, by transition-state theory with no tunnelling or recrossing. Every method takes PBEsol's prefactors, which treat the adatom alone, on a held slab, as a quantum harmonic oscillator. The prefactors haven't been checked against measurements, and an error of 0.1 eV in a barrier changes a rate 49-fold at 25 °C and 5.6-fold at 400 °C.", "hopping, in the easiest direction": {"prefactor": "2.7e12, 2.7e12, 2.7e12, 2.7e12 (from vibrations of 3.2, 3.2 and 5.7 THz at the site, and 3.7 and 5.9 THz across the saddle)", "PBEsol": "8.6e-30, 1.9e-21, 6.0e-12, 1.1e-6", "r²SCAN+rVV10": "7.1e-31, 2.6e-22, 1.5e-12, 3.7e-7", "RPBE": "1.9e-26, 8.9e-19, 4.9e-10, 3.4e-5", "fastest_over_slowest": "2.7e4, 3.5e3, 3.3e2, 92"}, "exchange with a surface atom": {"prefactor": "2.7e12, 2.7e12, 2.7e12, 2.7e12 (assumed to be that for hopping in the easiest direction, so these rates may be tenfold off or more)", "PBEsol": "2.2e-29, 4.0e-21, 1.0e-11, 1.7e-6", "r²SCAN+rVV10": "3.7e-27, 2.4e-19, 1.9e-10, 1.7e-5", "RPBE": "3.9e-21, 1.5e-14, 5.2e-7, 7.7e-3", "fastest_over_slowest": "1.8e8, 3.9e6, 5.0e4, 4.5e3"}}, "routes_in_PBEsol": {"barrier for hopping, in the easiest direction": "Routes of this height span the whole plane. On the corrected potential one of them has 2 moves, of 3.1 and 3.1 Å, and advances by (-2.7, 4.7) Å.", "barrier for exchange with a surface atom": "On the corrected potential the Ag atom that is pushed out ends 5.4 Å from where the adatom was."}, "sites_and_saddles_in_PBEsol": {"lowest site": {"place": "an hcp hollow (above an atom of the second layer)", "nearest_neighbours_A": "2 Ru at 2.33, 1 Ru at 2.34", "height_over_the_clean_slab's_outermost_atom_A": 1.28, "most_displaced_atom_of_the_slab": "Ru, by 0.17 Å", "adatom's_Bader_charge_e": 0.49, "adatom's_Hirshfeld_moment_muB": 0.0, "change_in_the_work_function_eV": -0.56, "atoms_around_the_adatom_A": "W 0.00 0.00 0.00; Ru 1.48 -0.86 -1.59; Ru -1.48 -0.86 -1.59; Ru 0.00 1.71 -1.59; Ag 2.70 1.56 -1.21; Ag 0.00 -3.11 -1.21; Ag -2.70 1.56 -1.21; Ru 0.00 0.00 -3.72"}, "saddle of the hop": {"energy_over_the_lowest_site_eV": 2.455, "place": "0.4 Å from a bridge", "nearest_neighbours_A": "1 Ru at 2.15, 1 Ag at 2.50", "height_over_the_clean_slab's_outermost_atom_A": 1.39, "most_displaced_atom_of_the_slab": "Ag, by 0.27 Å", "adatom's_Bader_charge_e": 0.5, "adatom's_Hirshfeld_moment_muB": 0.0, "change_in_the_work_function_eV": -0.62, "adatom's_rough_share_of_the_motion_along_the_path": 0.83, "atoms_around_the_adatom_A": "W 0.00 0.00 0.00; Ru 0.63 1.00 -1.80; Ag -0.94 -1.78 -1.47; Ru -2.07 0.65 -1.57; Ru 1.75 -1.53 -1.60; Ru -0.80 3.17 -1.75; Ru 3.24 0.84 -1.74; Ag 1.90 3.16 -1.24; Ru 0.52 -0.79 -3.83"}, "saddle of the exchange": {"energy_over_the_lowest_site_eV": 2.431, "nearest_neighbours_A": "2 Ru at 2.23, 1 Ag at 2.62", "height_over_the_clean_slab's_outermost_atom_A": 1.17, "most_displaced_atom_of_the_slab": "Ag, by 1.87 Å, with its neighbours 1 W at 2.62, 1 Ru at 2.66, 1 Ru at 2.68 Å", "adatom's_Bader_charge_e": 0.6, "adatom's_Hirshfeld_moment_muB": 0.0, "change_in_the_work_function_eV": -0.5, "adatom's_rough_share_of_the_motion_along_the_path": 0.55, "atoms_around_the_adatom_A": "W 0.00 0.00 0.00; Ru 1.48 0.73 -1.49; Ru -1.49 0.73 -1.49; Ag 0.03 -2.59 0.40; Ru 2.56 -1.67 -1.50; Ru -2.57 -1.67 -1.51; Ru 0.00 3.10 -1.52; Ru 0.00 1.50 -3.61; Ru 1.32 -0.83 -3.60; Ru -1.32 -0.83 -3.60"}, "end of the exchange": {"energy_over_the_lowest_site_eV": -1.789, "nearest_neighbours_A": "2 Ru at 2.59, 1 Ru at 2.60, 4 Ru at 2.66, 2 Ru at 2.67", "height_over_the_clean_slab's_outermost_atom_A": -0.33, "most_displaced_atom_of_the_slab": "Ag, by 3.64 Å, with its neighbours 2 Ru at 2.71, 1 Ru at 2.72 Å", "place": "in the place of the atom that it pushed out", "adatom's_Bader_charge_e": 0.74, "adatom's_Hirshfeld_moment_muB": 0.0, "change_in_the_work_function_eV": -0.43, "atoms_around_the_adatom_A": "W 0.00 0.00 0.00; Ru -1.32 0.78 -2.09; Ru 0.02 -1.53 -2.09; Ru 1.35 0.78 -2.08; Ru -1.30 2.32 -0.03; Ru 1.36 -2.28 -0.03; Ru -2.66 0.02 -0.02; Ru -1.31 -2.31 -0.02; Ru 1.33 2.32 -0.02; Ru 2.67 -0.01 -0.02; Ru -2.68 -1.55 -2.09; Ru 0.02 3.12 -2.08; Ru 2.71 -1.55 -2.08; Ag -2.70 -1.56 2.18"}, "other site 1": {"energy_over_the_lowest_site_eV": 0.445, "place": "an fcc hollow (above no atom of the second layer)", "nearest_neighbours_A": "3 Ru at 2.33", "height_over_the_clean_slab's_outermost_atom_A": 1.32, "most_displaced_atom_of_the_slab": "Ru, by 0.22 Å", "adatom's_Bader_charge_e": 0.51, "adatom's_Hirshfeld_moment_muB": 0.0, "change_in_the_work_function_eV": -0.52, "atoms_around_the_adatom_A": "W 0.00 0.00 0.00; Ru -1.49 0.86 -1.56; Ru 1.49 0.86 -1.56; Ru 0.00 -1.72 -1.56; Ag 0.00 3.11 -1.26; Ag 2.70 -1.56 -1.26; Ag -2.70 -1.56 -1.26; Ru 0.00 1.55 -3.76; Ru 1.35 -0.78 -3.76; Ru -1.35 -0.78 -3.76"}}, "clean_surface": {"work_function_eV": {"PBEsol": 5.09, "r²SCAN+rVV10": 5.05, "RPBE": 4.74}, "top_layer's_d_band_centre_from_the_Fermi_level_eV": {"PBEsol": {"Ag": -4.25, "Ru": -1.46}}, "largest_Hirshfeld_moment_of_an_atom_muB": {"PBEsol": 0.0, "r²SCAN+rVV10": 0.41, "RPBE": 0.0}}, "free_atom": {"moment_muB": {"PBEsol": 6.0, "r²SCAN+rVV10": 6.0, "RPBE": 6.0}, "note": "Each is that method's lowest state, while the real atom has 4 unpaired electrons (by ASE's table)."}, "notes_on_the_results": {"doubts": ["For the saddle of the exchange, the program warned in r²SCAN+rVV10 that it couldn't confirm the electronic state as the lowest.", "The clean slab is magnetic in r²SCAN+rVV10 (up to 0.41 μB on an atom), but not in PBEsol and RPBE. That magnetism may be an error of the functional, which its values then carry."]}, "run_times": ["r²SCAN+rVV10 relaxation of a bulk metal in the DFT code (2 atoms): 12 s on 8 vCPUs (AMD EPYC).", "r²SCAN+rVV10 relaxation of a clean slab (64 atoms): 1,493 s on 16 vCPUs (AMD EPYC).", "PBEsol relaxation of a bulk metal in the DFT code (2 atoms): 8 s on 8 vCPUs (AMD EPYC).", "PBEsol relaxation of a clean slab, 2 runs (64 atoms): 67 to 329 s each on 16 vCPUs (AMD EPYC).", "search for sites and paths on the learned potential PET-MAD-S v1.6.0 (65 atoms): 633 s on 8 vCPUs (AMD EPYC).", "PBEsol single points that steer the search in the DFT code, 7 runs (65 atoms): 51 to 202 s each on 16 vCPUs (AMD EPYC, AMD EPYC 9755, Intel Xeon 6975P-C).", "search for sites and paths on the learned potential PET-OMAD-S v1.0.0, corrected to the DFT points so far, 3 runs (65 atoms): 147 to 256 s each on 8 vCPUs (AMD EPYC).", "PBEsol points that settle a minimum, and its search for lower states, in the DFT code, 3 runs (65 atoms): 242 to 433 s each on 16 vCPUs (AMD EPYC, Intel Xeon).", "PBEsol points that settle a saddle, and its search for lower states, in the DFT code, 2 runs (65 atoms): 371 to 420 s each on 16 vCPUs (AMD EPYC).", "PBEsol single point of a clean slab, with the search for lower states, in the DFT code (64 atoms): 274 s on 16 vCPUs (AMD EPYC).", "PBEsol states of a free atom in the DFT code (1 atoms): 13 s on 8 vCPUs (AMD EPYC).", "PBEsol single points for the adatom's vibrations in the DFT code, 2 runs (65 atoms): 140 to 157 s each on 16 vCPUs (AMD EPYC, Intel Xeon).", "r²SCAN+rVV10 single point of a clean slab, with the search for lower states, in the DFT code (64 atoms): 2,815 s on 16 vCPUs (AMD EPYC).", "r²SCAN+rVV10 states of a free atom in the DFT code (1 atoms): 31 s on 8 vCPUs (AMD EPYC).", "r²SCAN+rVV10 points that settle a minimum, and its search for lower states, in the DFT code (65 atoms): 1,848 s on 16 vCPUs (AMD EPYC).", "r²SCAN+rVV10 points that settle a saddle, and its search for lower states, in the DFT code, 2 runs (65 atoms): 1,943 to 13,648 s each on 16 vCPUs (AMD EPYC, Intel Xeon).", "RPBE relaxation of a bulk metal in the DFT code (2 atoms): 8 s on 8 vCPUs (AMD EPYC).", "RPBE relaxation of a clean slab, 2 runs (64 atoms): 116 to 306 s each on 16 vCPUs (AMD EPYC).", "RPBE single point of a clean slab, with the search for lower states, in the DFT code (64 atoms): 337 s on 16 vCPUs (AMD EPYC).", "RPBE states of a free atom in the DFT code (1 atoms): 13 s on 8 vCPUs (AMD EPYC).", "RPBE points that settle a minimum, and its search for lower states, in the DFT code (65 atoms): 301 s on 16 vCPUs (AMD EPYC).", "RPBE points that settle a saddle, and its search for lower states, in the DFT code, 2 runs (65 atoms): 632 to 1,277 s each on 16 vCPUs (Intel Xeon)."]}